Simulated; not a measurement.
{"formula": "Au5Sn", "space_group": "R32", "property": "lattice thermal conductivity", "of": {"temperature_K": 600}, "method": {"name": "the phonons' Boltzmann equation with three-phonon, four-phonon and isotope scattering but none by electrons, and wave-like tunnelling between branches, on forces from r²SCAN", "program": "The DFT code, phono3py 4.13 and FourPhonon 1.3, with our own scripts for the force constants", "known_error": "In our tests near 300 K, some in PBEsol, crystals that were too anharmonic for this method or had imaginary modes came out at 0.3 to 4 times the measured value."}, "notes": ["In r²SCAN the crystal has no gap, or one of under 0.1 eV. Heat that electrons carry, which is most of a good metal's, is left out, and so is their scattering of phonons. In our test, InAs, InSb and black phosphorus, whose calculated gaps are under 0.1 eV, came within 13% of their measured conductivities. Cu, TiC and θ-TaN came within 15% of the lattice's part in published calculations that have that scattering, but W was 4 times as high. Al was about 2 to 3.5 times as high as published even without it. TiN, HfN, TaC and NbC, which were checked for their high values, were 4 to 9 times as high as published lattice parts.", "The supercells' electrons are smeared by 0.2 eV, which weakens any anomaly that comes from the Fermi surface.", "Wavevectors q are in the reciprocal axes of the conventional cell.", "The values leave out spin–orbit coupling."], "caution": "Some of these results are doubtful; see the notes after them.", "structure": {"cell": {"a": 5.133, "c": 14.511}, "sites": [["Au", "6c", 0, 0, 0.1698], ["Au", "9d", 0.6716, 0, 0], ["Sn", "3b", 0, 0, 0.5]], "relaxed_in": "r²SCAN", "starting_structure": "a measured one from the Crystallography Open Database"}, "values": {"conductivity_W_per_m_K": null}, "ground_state": {"method": "r²SCAN", "program": "dft", "energy_above_hull_meV_per_atom": 36, "magnetic_order": "none"}, "notes_on_the_results": {"notes": ["The conductivity isn't settled, since in displacements as large as thermal motion's at 600 K the cubic forces are 45.0% of the harmonic ones, and we trust force constants of the lattice at rest only up to 30%. The fitted force constants give no imaginary phonon.", "Its phonons' widths are on average 56.7% of their frequencies, counting none as over 100%, where we trust this perturbation theory only up to 8%. Without four-phonon scattering, whose calculated rates are unsure once they are so high, the mean width would be 35.1%. The solution itself came to 0.26 W/(m K), as a mean over directions. That and the figures below may be far off, and count as no values. In our tests, crystals that were too anharmonic mostly came out at 0.4 to 0.9 times their measured conductivities, but CuI at 4 times. The force constants were fitted to the forces in 186 randomly displaced supercells, without the long-range forces of Born charges, which need a gap.", "By direction, the solution came to 0.27 W/(m K) in the plane of a and b, and 0.23 along c.", "The heat capacity is 2.24 MJ/(m³ K). In displacements as large as classical thermal motion's, the cubic forces are 45% of the harmonic ones. The strongest bonds set that figure, which says little of a loosely held atom. Over all the modes, most of which carry little heat, the phonons' widths are on average 56.7% of their frequencies, and would be 35.1% without four-phonon scattering. Four-phonon collisions make 39% of the scattering of those that carry the heat.", "Half of the heat is carried by phonons below 25 cm⁻¹, and nine tenths below 90, in a spectrum that reaches 133. Half is carried by free paths of over 0.69 nm, in modes that hold 1.5% of the heat capacity. Half is carried by phonons that are faster than 0.96 km/s, and half by those that live longer than 0.59 ps. These medians follow whichever modes still carry the heat, so more scattering can raise them.", "By frequency, in steps of 20 cm⁻¹ from zero, the shares of the heat are 28, 37, 12, 8, 8 and 5%, with 2% above 120. By branch, counted from the lowest at each wavevector, the first 6 carry 17, 21, 24, 4, 4 and 1%, and the other 12 together 28%.", "These are the 8 modes with the largest shares of the heat on this mesh of 1,815 wavevectors, each with its number of equivalent wavevectors, its frequency, speed and lifetime, and their joint share: branch 3 at q = (1/11, 0, 0), ×6, 21 cm⁻¹, 2.9 km/s, 2.7 ps, 8.2%; branch 3 at q = (0, 1/11, 1/5), ×6, 25 cm⁻¹, 2.8 km/s, 2.2 ps, 5.0%; branch 3 at q = (0, 0, 1/5), ×2, 13 cm⁻¹, 2.9 km/s, 6.8 ps, 4.3%; branch 3 at q = (1/11, 0, 1/5), ×6, 25 cm⁻¹, 2.9 km/s, 1.6 ps, 3.7%; branch 2 at q = (1/11, 0, 0), ×6, 8 cm⁻¹, 1.1 km/s, 6.0 ps, 2.4%; branch 1 at q = (1/11, 0, 0), ×6, 7 cm⁻¹, 1.0 km/s, 5.5 ps, 2.0%; branch 2 at q = (0, 1/11, 1/5), ×6, 8 cm⁻¹, 1.0 km/s, 3.8 ps, 1.1%; branch 1 at q = (1/11, 0, 1/5), ×6, 8 cm⁻¹, 0.96 km/s, 4.0 ps, 1.0%. The modes nearest Γ also stand for the longer waves that the mesh misses, so their shares, and those of the lowest frequencies, depend on the mesh. The four-phonon rates are sampled at random, so the lifetime and share of a mode that is scattered mostly that way can be far off.", "It would be 21% higher without four-phonon scattering, the same with one isotope of each element, and the same by relaxation times, which treat every collision as resisting the flow. Tunnelling between modes gives 72% of it, or 0.18 W/(m K), which is left out of the shares of the heat above. Tunnelling isn't calculated again for any figure in grains, with one isotope or without four-phonon scattering. Our own correction for the longest sound waves, which phono3py's mesh samples poorly, gives 3% of the conductivity. In grains of 100 nm, whose walls scatter every phonon, it is 0.25 W/(m K), or 96% as much.", "At 600 K its phonons are strongly damped. Heat then also shifts their frequencies, which is left out, and can change the value by a third or more.", "A separate calculation of its harmonic spectrum, by frozen waves, found no imaginary mode at its own wavevectors."]}, "run_times": {"this_property": ["Drawing of randomly displaced supercells: 2 s on 4 vCPUs (AMD EPYC).", "r²SCAN single point, 180 runs: from 11 s (18 atoms, 60 k-points) to 43 s (30 atoms, 50 k-points) on 16 vCPUs, summing to 68 min.", "r²SCAN single point, 10 runs (18 atoms, 50 k-points): 26 to 37 s each on 4 vCPUs (AMD EPYC), summing to 5.3 min.", "phono3py and FourPhonon, phonon Boltzmann transport with three-phonon scattering and randomly sampled four-phonon processes, after a fit of force constants to given forces (6 atoms, 1,815 three-phonon q-points): 4.0 min on 16 vCPUs (AMD EPYC).", "Together these used 19 vCPU-hours."]}}